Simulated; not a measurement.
{"formula": "Ag2Ga2GeO6", "space_group": "C2/m", "property": "band gap", "method": {"name": "HSE06, without phonons or spin–orbit coupling, but for the values that name the coupling", "program": "dft", "known_error": "In our tests on 80 compounds of Cu or Ag, HSE06 missed the measured gap by 0.35 eV on average, and was usually too narrow."}, "notes": ["HSE06's band edges were sought on its k-mesh, at points where the ground state's bands lie at or near their edges, and where its own levels pointed to a narrower gap. So a place that symmetry doesn't fix is usually taken from those bands, and is only rough.", "Coordinates of k are in the reciprocal axes of the conventional cell."], "values": {"band_gap_eV": 2.44, "gap_type": "indirect", "valence_top_at": "near k = (0.14, 0.01, −0.29)", "conduction_bottom_at": "Γ", "least_direct_gap_eV": 2.51, "least_direct_gap_at": "Γ", "band_gap_with_spin_orbit_eV": 2.43}, "structure": {"cell": {"a": 5.076, "b": 8.806, "c": 6.344, "beta": 101.43}, "sites": [["Ag", "4g", 0, 0.1659, 0], ["Ga", "4h", 0, 0.3377, 0.5], ["Ge", "2c", 0, 0, 0.5], ["O", "4i", 0.3538, 0, 0.6552], ["O", "8j", 0.1175, 0.1634, 0.3379]], "relaxed_in": "r²SCAN", "starting_structure": "a calculated one from the Alexandria database"}, "ground_state": {"method": "r²SCAN", "program": "dft", "energy_above_hull_meV_per_atom": 53, "band_gap_eV": 1.43, "magnetic_order": "none"}, "notes_on_the_results": {"notes": ["The gap with spin–orbit coupling is HSE06's, less the 0.01 eV that the coupling takes from the gap in r²SCAN on this structure."]}, "run_times": {"this_property": ["HSE06 single point with band energies (11 atoms, 108 k-points, bands at 1 k-point): 29 s on 16 vCPUs (AMD EPYC).", "r²SCAN+SOC single point with band energies (11 atoms, 80 k-points, with a search for the band edges over many further k-points): 9 s on 16 vCPUs (AMD EPYC).", "Together these used 10 vCPU-minutes.", "Of these, the runs added for a study of the band edges with spin–orbit coupling (methods run: r²SCAN+SOC) used 2.4 vCPU-minutes.", "A calculation may also rest on runs that weren't added for it."]}}